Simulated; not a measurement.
{"formula": "Rb2CdO2", "space_group": "Pbcn", "property": "Seebeck coefficient against doping and temperature", "of": {"carriers": "holes"}, "method": {"name": "Boltzmann equation at a constant relaxation time, on HSE06's bands with spin–orbit coupling, as our own script fitted them to its levels and r²SCAN's", "program": "The DFT code and BoltzTraP2 26.3.1", "known_error": "In our only tests with gaps over 1 eV in r²SCAN, on three oxides and TiCoSb, whose gaps reach 2.2 eV, it fell short of all 14 measured coefficients, typically by a third. Our checks add no k-points between the lines that a note describes, so a value can occasionally be off by several times what they show, above all where many bands cross near an edge, as in a supercell."}, "notes": ["Each mass is that of one parabolic band with as many holes and the same conductivity or Seebeck coefficient.", "The values without an axis are for grains of all orientations side by side.", "While one sign of carrier conducts, the coefficient depends on how the relaxation time changes with energy, and not on its length. The second set of values has scattering in proportion to the density of states, which in doped crystals missed measurements by more, nearly always falling short, and sometimes had the wrong sign.", "Doping only moves the Fermi level in the static crystal's bands, which is crude at 10²¹ per cm³. Phonon drag and polarons are left out, and whether the crystal can be so doped or so heated isn't calculated.", "The remaining notes are on the crystal's structure and ground state.", "The gap of an oxide of Zn, Cd, In or tetravalent Sn in r²SCAN is often half the real one."], "caution": "Some of these results are doubtful; see the notes after them.", "values": {"net_doping_per_cm3": [1e+18, 1e+19, 1e+20, 1e+21], "seebeck_coefficient_microvolt_per_K": {"300 K": [764, 566, 368, 176], "600 K": [834, 635, 437, 240], "900 K": [872, 674, 475, 278]}, "seebeck_coefficient_with_scattering_by_density_of_states_microvolt_per_K": {"300 K": [728, 530, 333, 148], "600 K": [813, 614, 416, 223], "900 K": [862, 663, 465, 270]}, "seebeck_coefficient_by_axis_microvolt_per_K": {"a": {"300 K": [774, 575, 377, 179], "600 K": [838, 640, 442, 245], "900 K": [880, 682, 484, 287]}, "b": {"300 K": [738, 539, 341, 143], "600 K": [808, 610, 411, 216], "900 K": [847, 649, 450, 254]}, "c": {"300 K": [775, 576, 379, 189], "600 K": [841, 643, 444, 247], "900 K": [878, 679, 481, 283]}}, "conductivity_over_relaxation_time_1e18_per_ohm_m_s": {"300 K": [0.0035, 0.035, 0.34, 3.2], "600 K": [0.0027, 0.027, 0.27, 2.6], "900 K": [0.0023, 0.023, 0.23, 2.2]}, "conductivity_over_relaxation_time_by_axis_1e18_per_ohm_m_s": {"a": {"300 K": [0.0012, 0.012, 0.12, 1.2], "600 K": [0.00099, 0.0099, 0.098, 0.95], "900 K": [0.00087, 0.0087, 0.086, 0.84]}, "b": {"300 K": [0.0029, 0.029, 0.28, 2.4], "600 K": [0.0018, 0.018, 0.18, 1.6], "900 K": [0.0013, 0.013, 0.13, 1.3]}, "c": {"300 K": [0.0063, 0.063, 0.63, 6.0], "600 K": [0.0053, 0.053, 0.53, 5.1], "900 K": [0.0046, 0.046, 0.46, 4.5]}}, "fermi_level_below_the_valence_band_top_eV": {"300 K": [-0.17, -0.11, -0.05, 0.02], "600 K": [-0.4, -0.28, -0.16, -0.03], "900 K": [-0.64, -0.46, -0.28, -0.09]}, "conductivity_mass_in_electron_masses": {"300 K": [8.1, 8.1, 8.2, 8.8], "600 K": [10, 10, 11, 11], "900 K": [12, 12, 12, 13]}, "seebeck_mass_in_electron_masses": {"300 K": [8.1, 8.1, 8.1, 7.8], "600 K": [7.0, 7.0, 6.9, 6.8], "900 K": [6.2, 6.2, 6.2, 6.1]}, "highest_power_factor_over_relaxation_time_1e10_W_per_m_K2_s": {"300 K": 9.9, "600 K": 15, "900 K": 17}, "doping_at_that_power_factor_per_cm3": {"300 K": 1e+21, "600 K": 1e+21, "900 K": 1e+21}, "seebeck_coefficient_at_that_power_factor_microvolt_per_K": {"300 K": 176, "600 K": 240, "900 K": 278}, "gap_of_these_bands_eV": 2.68}, "structure": {"cell": {"a": 10.598, "b": 6.373, "c": 6.272}, "sites": [["Rb", "8d", 0.1556, 0.1103, 0.0991], ["Cd", "4c", 0, 0.5356, 0.25], ["O", "8d", 0.0959, 0.3112, 0.4825]], "relaxed_in": "r²SCAN", "starting_structure": "a calculated one from the Materials Project"}, "ground_state": {"method": "r²SCAN", "program": "dft", "energy_above_hull_meV_per_atom": 0, "magnetic_order": "none"}, "notes_on_the_results": {"notes": ["The holes are so heavy that they may hop rather than move in bands, which the calculation assumes.", "The bands are r²SCAN's, corrected by a fit to HSE06's own levels at 35 k-points. Near the edges the fit misses a point that is left out of it by about 8 meV, on average.", "The bands have a gap of 2.68 eV, against a gap of 1.83 eV in r²SCAN with spin–orbit coupling.", "Within 0.3 eV of their top, the valence bands have maxima at the zone-boundary point k = (0.5, 0.5, 0) (one valley, shared by 2 bands), at Γ (one valley, 0.05 eV lower), at a point near k = (0, 0.27, 0.07) (2 valleys, 0.14 eV lower), at a point near k = (0.5, 0, 0.2) (2 valleys, 0.14 eV lower) and further off at other points. Here k is in the reciprocal axes of the conventional cell. Valleys with a barrier of under 15 meV between them count as one. Where two bands cross, the interpolation can make the crossing look like a valley.", "The sums count the calculated bands' states within 1.2 eV of the band edges, with BoltzTraP2's limit on the Fermi function's argument (fd._FD_XMAX) set to 60. For the second set, our script finds the mean squared velocity at each energy in bins of 0.005 meV, on up to eight randomly shifted k-meshes.", "BoltzTraP2 interpolated the bands from 254 k-points that symmetry leaves distinct, and misses further points near the edges by about 2 meV. The crystal's lattice planes lie up to 10.6 Å apart, so each k-point near a band edge was put on a line of 12 across the zone, at right angles to those planes. As a check, the sums were repeated with lines of half as many, and with a Fourier series that is smoother from one line to the next, each time with other random shifts. That changes the given tables of Seebeck coefficients and conductivities by 2% or less, with a coefficient's size taken as at least 86 μV/K and at most 500.", "The highest power factor is sought among the dopings of 10¹⁷ to 10²¹ per cm³ that give the coefficient the carriers' own sign, and leave the Fermi level within 0.5 eV of the gap. At 300, 600 and 900 K it is still rising at one of those limits.", "The remaining notes are on the crystal's structure and ground state.", "Learned potentials relaxed some other structures of this formula and put them higher, and DFT didn't calculate them, so one may still be lower."]}, "run_times": {"this_property": ["r²SCAN+SOC single point with band energies, 5 runs (20 atoms, 24 k-points): from 7 s (bands at 5 k-points) to 43 s (bands at 24 k-points) on 16 vCPUs, summing to 1.9 min.", "Gaussian-process model of a hybrid's correction to the bands, 3 runs: 1 s each on 4 vCPUs (AMD EPYC), summing to 3 s.", "HSE06+SOC single point with band energies, 3 runs (20 atoms, 8 k-points, light settings): from 2.1 min to 2.7 min (both of those: bands at 9 k-points) on 32 vCPUs (Intel Xeon), summing to 7.2 min.", "r²SCAN+SOC single point with band energies, 2 runs (20 atoms, 24 k-points, bands at 80 k-points): 2.1 to 2.4 min each on 16 vCPUs (Intel Xeon).", "BoltzTraP2, band interpolation and Boltzmann transport, 3 runs (20 atoms, 18 bands): from 10 s (171 irreducible k-points) to 11 s (254 irreducible k-points) on 4 vCPUs (Intel Xeon), summing to 31 s.", "BoltzTraP2, band interpolation and search for valleys (20 atoms, 18 bands, 100 irreducible k-points): 2 s on 4 vCPUs (Intel Xeon).", "Together these used 5.6 vCPU-hours."]}}